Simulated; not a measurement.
{"formula": "Hg2ZnTe3", "space_group": "Cc", "property": "surface energy and band edges", "of": {"face": "(0 1 0)", "terminations": ["HgTe, with HgTe at 0.21 Å beneath it as cut", "HgZnTe, with Te at 0.12 Å beneath it as cut"]}, "method": {"name": "r²SCAN+rVV10 on a slab, with HSE06 for the band edges that are marked so", "program": "dft", "known_error": "In our tests on ten faces, ionisation energies were on average 0.4 eV off in HSE06 and 0.8 in r²SCAN, and up to 1.1 and 1.7 too low (MgO), and seven faces' affinities 0.3 and 0.4 eV off on average, and up to 0.9 and 1.2; the surface energy is untested."}, "notes": ["The cut breaks 5.2 Hg–Te (2.82 Å) and 1.7 Zn–Te (2.63 Å) bonds per nm², for the two new faces together.", "The slab's two sides differ, so its energy and stress are their means, and any pair of numbers is in the order of the terminations.", "The slab is bare and stoichiometric. A learned potential (PET-OMat) chose its cut and starting positions, from which r²SCAN+rVV10 relaxed it, with its middle held. A reconstruction may have been missed.", "The remaining notes are on the crystal's structure and ground state.", "With spin–orbit coupling a gap in r²SCAN+rVV10 is usually too narrow, so it needn't be nearer the real one than the gap without."], "caution": "Some of these results are doubtful; see the notes after them.", "values": {"mean_surface_energy_J_per_m2": 0.3, "ionisation_energy_eV": [5.13, 5.15], "electron_affinity_eV": [4.92, 4.94], "ionisation_energy_hse06_eV": [5.35, 5.37], "electron_affinity_hse06_eV": [4.69, 4.71], "mean_tensile_surface_stress_averaged_over_directions_N_per_m": 0.3, "outer_atoms_move_out_from_slab_middle_A": [{"Te": 0.25, "Hg": -0.67}, {"Zn": -0.59, "Hg": -0.6, "Te": 0.25}]}, "structure": {"cell": {"a": 7.79, "b": 13.539, "c": 7.785, "beta": 109.25}, "sites": [["Hg", "4a", 0, 0.0847, 0], ["Hg", "4a", 0.0037, 0.2551, 0.4996], ["Zn", "4a", 0.0009, 0.42, 0.9984], ["Te", "4a", 0.1163, 0.4261, 0.3588], ["Te", "4a", 0.1212, 0.2603, 0.8824], ["Te", "4a", 0.1428, 0.0846, 0.3833]], "relaxed_in": "r²SCAN+rVV10", "starting_structure": "a calculated one from the Alexandria database", "slab": {"atoms": 36, "thickness_A": 20.3, "surface_cell": {"a": 7.79, "b": 7.79, "gamma": 70.8}}}, "ground_state": {"method": "r²SCAN+rVV10", "program": "dft", "energy_above_hull_meV_per_atom": 5, "magnetic_order": "none"}, "notes_on_the_results": {"notes": ["Those differ slightly, which adds to the error of any difference between the runs, and can by itself fail a check.", "The values leave out spin–orbit coupling, which takes the crystal's gap from 0.21 to 0.00 eV, and can move both band edges. If it inverts the bands, the real face may have states that cross the gap.", "Another cut of this face gives 0.34 J/m².", "The remaining notes are on the crystal's structure and ground state.", "In r²SCAN+rVV10, a gap as narrow as this crystal's is often half the real one, or less."]}, "run_times": {"this_property": ["The learned potential PET-OMat, first guess at the structure, which DFT may not use (12 atoms): 8 s on 4 vCPUs (Intel Xeon).", "The learned potential PET-OMat, screening and relaxations of candidate slabs, 3 runs (at most 128 atoms): from 96 s (1 face) to 3.7 min (14 faces) on 16 vCPUs, summing to 7.6 min.", "r²SCAN+rVV10 single point, 6 runs: from 38 s (12 atoms, 80 k-points) to 1.9 min (36 atoms, 16 k-points, cell with vacuum) on 4 vCPUs, summing to 7.4 min.", "r²SCAN+rVV10 single point (36 atoms, 16 k-points, cell with vacuum): 75 s on 16 vCPUs (Intel Xeon).", "r²SCAN+rVV10 single point (96 atoms, 9 k-points, cell with vacuum): 7 s on one H100 GPU.", "r²SCAN+rVV10 relaxation in a fixed cell (24 atoms, 9 k-points, cell with vacuum, 4 steps): 4.8 min on 4 vCPUs (AMD EPYC 7R13).", "r²SCAN+rVV10 relaxation in a fixed cell, 2 runs (9 k-points, cell with vacuum, 6 steps): 5 s (24 atoms) and 6 s (36 atoms) on one H100 GPU.", "r²SCAN+rVV10 single point with band energies (36 atoms, 16 k-points, bands at 20 k-points, cell with vacuum): 6 s on one H100 GPU.", "r²SCAN+rVV10 single point with band energies, 2 runs (12 atoms, bands at 1 k-point): 27 s (36 k-points) and 40 s (60 k-points) on 4 vCPUs (Intel Xeon Platinum 8488C).", "HSE06 single point (12 atoms, 36 k-points): 19 s on 16 vCPUs (AMD EPYC).", "HSE06 single point with band energies (12 atoms, 36 k-points, bands at 5 k-points): 2.1 min on 16 vCPUs (Intel Xeon).", "HSE06 single point (24 atoms, 9 k-points, cell with vacuum): 16 min on 16 vCPUs (Intel Xeon).", "r²SCAN+rVV10 relaxation in a fixed cell, 9 runs (cell with vacuum): from 39 s (24 atoms, 9 k-points, 6 steps) to 3.3 min (96 atoms, 4 k-points, 6 steps) on 16 vCPUs (AMD EPYC), summing to 13 min.", "r²SCAN+rVV10 single point, 17 runs: from 13 s (24 atoms, 9 k-points, cell with vacuum) to 2.5 min (96 atoms, 9 k-points, cell with vacuum) on 16 vCPUs (AMD EPYC), summing to 19 min.", "r²SCAN+rVV10 single point with band energies, 4 runs (cell with vacuum): from 72 s (36 atoms, 16 k-points, bands at 20 k-points) to 6.2 min (96 atoms, 9 k-points, bands at 12 k-points) on 16 vCPUs (AMD EPYC), summing to 13 min.", "HSE06 single point, 4 runs (cell with vacuum): from 1.9 min (24 atoms, 9 k-points) to 6.0 min (60 atoms, 4 k-points) on 16 vCPUs (AMD EPYC), summing to 13 min.", "Together these used 23 vCPU-hours and 23 s of an H100.", "These runs were for 5 cuts of its faces together."]}}